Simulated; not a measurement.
{"formula": "Cu(BF4)F", "space_group": "P4/n", "property": "relaxed structure and formation energy", "method": {"name": "r²SCAN", "program": "dft", "known_error": "On oxides and halides in our tests, it missed measured formation enthalpies by 0.07 eV per atom and volumes by 1% on average. Its competing phases and elements may have used any of our builds. Put on one zero, their energies agreed within 0.13 meV per atom in nine of ten, but about one magnetic run in fifty ended in another state."}, "notes": ["A learned potential took the relaxation's first steps, and DFT finished it. No distortion of lower symmetry was looked for, except any that an order of spins or orbitals brings, so the crystal may be unstable against one.", "The hull is built from a list of measured and predicted phases of these elements, in the same method. Most of those were relaxed by a learned potential and then loosely by DFT, which in a few left the potential's cell as it was.", "In our tests the cohesive energies of 22 transition metals missed by 0.4 eV per atom on average, and a compound carries its elements' errors in proportion.", "A label such as F1 counts that element's sites, in the structure's order.", "The formation energy is relative to fcc Cu, α-rhombohedral B and F₂ molecules.", "Its gap is called direct or indirect in the zone of the magnetic cell, which is twice as large as the crystal's primitive cell and folds its bands.", "r²SCAN can choose the wrong magnetic order, or give one to a crystal that really has none."], "caution": "Some of these results are doubtful; see the notes after them.", "structure": {"origin_choice": 2, "cell": {"a": 6.355, "c": 3.735}, "sites": [["Cu", "2c", 0.25, 0.25, 0.1991], ["B", "2a", 0.25, 0.75, 0], ["F", "2c", 0.25, 0.25, 0.6996], ["F", "8g", 0.078, 0.69, 0.7883]], "relaxed_in": "r²SCAN", "before_relaxation": {"source": "a guess, made by putting other elements into another crystal's structure, and relaxing or resizing it with learned potentials", "space_group": "P4/n", "origin_choice": 2, "cell": {"a": 6.358, "c": 3.695}, "sites": [["Cu", "2c", 0.25, 0.25, 0.1968], ["B", "2a", 0.25, 0.75, 0], ["F", "2c", 0.25, 0.25, 0.6981], ["F", "8g", 0.0775, 0.6905, 0.7859]]}}, "values": {"formation_energy_eV_per_atom": -2.52, "energy_above_hull_meV_per_atom": 13, "cohesive_energy_eV_per_atom": 4.59, "band_gap_eV": 1.33, "gap_is_direct": false, "least_direct_gap_eV": 1.47, "density_g_per_cm3": 3.73, "volume_Å3_per_atom": 10.77, "magnetic_order": "antiferromagnetic", "kind_of_order_is_decided_in_this_method": true, "net_moment_μB_per_formula_unit": 0.0, "dimensions_of_bonding": 3, "is_polar": false, "nearest_neighbours_Å": {"B–F": 1.4, "Cu–F": 1.87}, "neighbours": {"Cu": "6 F (2 at 1.87 and 4 at 2.12 Å, the nearest two 180° apart) [CuF₆ octahedron, uneven bonds]", "B": "4 F at 1.40 Å", "F1": "2 Cu at 1.87 Å (180° apart)", "F2": "1 B at 1.40 Å and 1 Cu at 2.12 Å (B–F–Cu 135°)"}, "shortest_distances_of_other_pairs_Å": {"Cu–Cu": 3.73}, "lowest_mixture_of_other_formulas": [{"formula": "BF3", "space_group": "P2_1/c", "share_of_atoms": 0.571, "formation_energy_eV_per_atom": -2.998, "structure_is_from": "the Materials Project"}, {"formula": "CuF2", "space_group": "P2_1/c", "share_of_atoms": 0.429, "formation_energy_eV_per_atom": -1.833, "structure_is_from": "the Materials Project"}], "energy_above_that_mixture_meV_per_atom": -21}, "notes_on_the_results": {"notes": ["Through its 6 F, Cu shares corners with 2 Cu (Cu–F–Cu 180°) and 4 B. Through its 4 F, B shares corners with 4 Cu.", "The crystal lies 13 meV per atom above another structure of this formula, one from Alexandria in space group C2/c. That structure has a formation energy of −2.533 eV per atom and 12.1 Å³ per atom, and is listed with 14 atoms in its primitive cell. On its own mesh of k-points, that structure's gap is 1.6 eV in r²SCAN (a full calculation may find another magnetic order, and a gap that differs by about 1 eV).", "The relaxed crystal is itself among the listed phases, one built by analogy with a form of AgBF₅.", "Without a U, the gap in r²SCAN of a compound with moments on an open d shell can be several times too narrow."]}, "run_times": {"relaxation_and_ground_state": ["The learned potential PET-MAD, first guess at the structure, which DFT may not use (14 atoms): 15 s on 4 vCPUs (AMD EPYC).", "r²SCAN single point, 4 runs (14 atoms): from 7 s (128 k-points, light settings) to 15 s (128 k-points, spin-polarised, light settings) on 4 vCPUs (AMD EPYC), summing to 42 s.", "r²SCAN single point, 11 runs (spin-polarised): from 7 s (28 atoms, 64 k-points, light settings) to 16 s (56 atoms, 32 k-points, light settings) on 16 vCPUs (AMD EPYC), summing to 2.0 min.", "r²SCAN relaxation, 2 runs (spin-polarised): 10 s (14 atoms, 128 k-points, 7 steps) and 19 s (28 atoms, 144 k-points, 6 steps) on 16 vCPUs (AMD EPYC).", "r²SCAN single point with band energies, 2 runs (28 atoms, 144 k-points, spin-polarised): 15 s (bands at 24 k-points) and 19 s (bands at 53 k-points) on 16 vCPUs (AMD EPYC).", "Together these used 52 vCPU-minutes."]}}